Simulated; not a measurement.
{"formula": "CaAg3Zn2", "space_group": "P6_3/mmc", "property": "Bader charges", "method": {"name": "r²SCAN, with Bader's analysis of the density", "program": "our DFT code", "known_error": "In our tests on over 100 crystals, our DFT code's and VASP's mean charges of an element differed by 0.01 e in the median, and by about 0.3 e at most, in perchlorates, where our DFT code's match a calculation with all the electrons."}, "notes": ["Sites are numbered by element in the order of the structure's list, and are given only where an element's atoms differ by 0.05 e or more.", "A Bader charge is not an oxidation state: in a salt it's usually smaller, and in an alloy it also counts how the atoms share the space.", "Our own script averages the atoms' charges, and gives any maximum of the density on a bond between two like atoms of a non-metal or metalloid to those atoms.", "Electrons between the atoms, as in an electride, count as an atom's unless the density has a maximum there."], "structure": {"cell": {"a": 4.515, "c": 13}, "sites": [["Ca", "2b", 0, 0, 0.25], ["Ag", "2a", 0, 0, 0], ["Ag", "4f", "1/3", "2/3", 0.1174], ["Zn", "4f", "1/3", "2/3", 0.5887]], "relaxed_in": "r²SCAN", "starting_structure": "a calculated one from the Alexandria database"}, "values": {"mean_charges_e": {"Ca": 1.42, "Ag": -0.51, "Zn": 0.06}, "charges_of_unlike_sites_e": {"Ag1": -0.28, "Ag2": -0.63}, "mean_basin_volumes_Å3": {"Ca": 14.1, "Ag": 22.0, "Zn": 17.2}}, "ground_state": {"method": "r²SCAN", "program": "our DFT code", "energy_above_hull_meV_per_atom": 50, "magnetic_order": "none"}, "run_times": {"this_property": ["Our DFT code, r²SCAN single point with Bader charges (12 atoms, 484 k-points): 57 s on 4 vCPUs (Intel Xeon)."]}}